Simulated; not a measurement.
{"step": "Al(C2H5)2(EtCp)* → Al(C2H5)2* + (EtCp)*", "abbreviations": {"EtCp": "ethylcyclopentadienyl, C7H9"}, "face": "CoAl(110)", "about": "Part of a network of reactions for the thermal atomic layer deposition of CoAl on itself. The slab was cut from the crystal at rev-vdW-DF2's lattice (a = 2.839 Å), and is 6.2 Å thick, with its lowest 50% of atoms held and Al and Co outermost. It's the face that NiAl and RhAl have lowest in rev-vdW-DF2, and its surface energy is 5% above that of CoAl's own lowest, (210), at the middle of the film's range of chemical potentials. In rev-vdW-DF2's tests of this slab with Cl, CO and an adatom, a finer k-mesh than the energies' moved an energy of adsorption by up to 0.02 eV (0.8%), a wider cell (where the site was the same) by 0.006 eV (0.3%), and more held layers by 0.04 eV (1.9%), where the percentages are of those energies' mean size. The clean slab has no moment in rev-vdW-DF2, but r²SCAN+rVV10 has a magnetic state that is 41 meV an atom lower, which isn't used.", "method": "Plane-wave PAW DFT in our DFT code. rev-vdW-DF2 made the structures and vibrations, from starts that learned potentials proposed, and r²SCAN+rVV10, optB88-vdW and RPBE are single points on those structures. optB88-vdW is close kin to rev-vdW-DF2, so their agreement shows little, and RPBE has no dispersion, so it binds large fragments too weakly. A star marks what is adsorbed. Each fragment is alone in its cell on a clean face, where a film that grows is crowded and rough. Energies are electronic, with no zero-point energy unless they say so. The slab is Al56Co56, with its lowest 56 atoms held, in a cell of 1.60 nm² by 25 Å, with a dipole correction. Its k-mesh is 2×2 shifted for structures and 2×2 shifted for energies, which are extrapolated from a Gaussian smearing of 0.2 eV. Each energy had a search for lower electronic states. rev-vdW-DF2's also tested for a magnet, and the other methods have spin only where it found one. Wavenumbers are with the slab held still, so by the reduced mass the stretch of a bond to one of its atoms is too low, by up to about half where that atom is much the lighter. Reactants and products are each at their lowest found, and apart, from runs that aren't among those timed here. Free molecules and solids were relaxed in rev-vdW-DF2 too, in cells and meshes of their own, and each method has one cutoff for them and the slab. Atoms count as bonded within 1.22 times the sum of their covalent radii plus 0.1 Å, and hollows of different stacking aren't told apart.", "search": "The learned potential PET-MAD began 32 scans, and refined the lowest, which it also tried at 24 other places. Another learned potential climbed from 32 copies of the lowest tops. DFT tried 3 of the lowest paths, and a lower one may exist. Moves between sites and conformers are taken to be faster than the step. One calculator jumped between all these structures, which is the likely cause of any warning on its trajectory's energy.", "known_errors": ["Against 15 barriers of small molecules on Ru, Rh, Ir and NiAl, derived from measurements (three are those of functionals that match molecular beams, one of them RPBE), the mean absolute error was 0.41 eV (46% of the mean size) in rev-vdW-DF2, 0.50 (55%) in r²SCAN+rVV10, 0.35 (39%) in optB88-vdW and 0.16 (18%) in RPBE. On average rev-vdW-DF2 put the 7 from the gas 0.56 eV (77%) too low, the 5 splittings on the surface 0.29 eV (31%) too low and the 3 recombinations 0.28 eV (22%) too high. In rev-vdW-DF2, 29 differences between them of over 0.2 eV (0.87 on average) were 58% off, and 86% had the right sign. So rev-vdW-DF2 missed our pass mark (0.2 eV and 25%, with differences under 50% off and 85% right in sign). RPBE met it. Trends between faces are barely tested. No measured case had a halogen, a precursor or a large ligand, or was on Mo or a silicide.", "In all 26 whole reactions that were checked against tabulated enthalpies (of metal halides, carbonyls and RuO₄), all four methods put the way from the gaseous precursor to the film too far uphill, by a mean 1.6 to 1.9 eV a molecule (47% to 57% of the mean size). Their spread doesn't show this error, and how it's shared among the steps is unknown.", "A random 162 steps were searched again on PET-MAD alone, about three times as hard and from another seed. In rev-vdW-DF2 its top was over 0.1 eV lower (about 14% of a typical barrier) in 24, and that much higher in 11. Only 10 of the lower ones were converged saddles that lead to the products, and those were at most 0.5 eV lower.", "As a test of the program alone, VASP made r²SCAN+rVV10 single points on the same structures for 1099 steps of smaller fragments without spin. Its barriers differed from our DFT code's by a mean 0.004 eV (0.6% of their mean size), and by at most 0.03."], "outcome": "The top is a saddle that was converged on DFT's forces, with a negative curvature along its mode. DFT relaxations from its two sides gave the structures before and after it. Those could stop at 0.05 eV/Å, so either may be a shelf and no true minimum.", "top_above_the_reactants_eV": {"r²SCAN+rVV10": 0.69, "optB88-vdW": 0.54, "RPBE": 0.19}, "top_above_the_free_molecule_eV": {"r²SCAN+rVV10": -2.92, "optB88-vdW": -2.28, "RPBE": -0.38, "signs": "agree"}, "reaction_energy_eV": {"rev-vdW-DF2": 0.14, "r²SCAN+rVV10": 0.26, "optB88-vdW": 0.08, "RPBE": -0.29, "range": "0.55 eV, 286% of their mean size (0.18 eV without RPBE)", "signs": "differ, but only by RPBE's"}, "rates": {"about": "By transition-state theory, at kT/h over the highest in free energy of the top and the two sides, with no tunnelling, diffusion or count of equivalent paths. Where two fragments meet, a constant is per site, and is to be multiplied by both coverages. The adsorbate's atoms vibrate harmonically on a rigid slab, with imaginary modes and those under 50 cm⁻¹ raised to that, which understates the entropy of what is loosely bound.", "°C": [200, 300, 400], "forward": {"rev-vdW-DF2_zero_point_change_to_the_top_eV": -0.07, "rev-vdW-DF2_prefactor_over_the_top_at_300_°C_per_s": "1.2e+14", "log10_rate_constant_per_s": {"rev-vdW-DF2": [8.3, 9.3, 10.1], "r²SCAN+rVV10": [7.3, 8.6, 9.5], "optB88-vdW": [8.9, 9.9, 10.6], "RPBE": [12.7, 13.0, 13.1], "range": [5.4, 4.4, 3.6], "range_without_RPBE": [1.6, 1.3, 1.1]}}, "backward": {"rev-vdW-DF2_zero_point_change_to_the_top_eV": -0.04, "rev-vdW-DF2_prefactor_over_the_top_at_300_°C_per_s": "2.0e+12", "log10_rate_constant_per_s": {"rev-vdW-DF2": [7.8, 8.6, 9.1], "r²SCAN+rVV10": [8.1, 8.9, 9.4], "optB88-vdW": [7.8, 8.6, 9.2], "RPBE": [7.7, 8.5, 9.0], "range": [0.4, 0.4, 0.4], "range_without_RPBE": [0.3, 0.3, 0.3]}}, "from_the_gas": {"about": "Of an ideal gas that is trapped at every collision, and then either leaves or takes this step, on 15 sites a nm².", "collisions_per_site_and_s_at_10_Pa": [6000.0, 5500.0, 5100.0], "log10_chance_per_collision": {"rev-vdW-DF2": [0.0, 0.0, 0.0], "r²SCAN+rVV10": [0.0, 0.0, 0.0], "optB88-vdW": [0.0, 0.0, 0.0], "RPBE": [-2.6, -3.3, -3.8], "range": [2.6, 3.3, 3.8], "range_without_RPBE": [0.0, 0.0, 0.0]}}}, "in_rev-vdW-DF2": {"apart": {"Al(C2H5)2(EtCp)*": "Al to 2 Al and 2 Co; C to 1 Co (×3); C to 1 Al and 1 Co (×2); C to 1 Al", "Al(C2H5)2*": "Al to 2 Al and 2 Co; C to 1 Co", "(EtCp)*": "C to 1 Co (×2); C to 1 Al and 1 Co"}, "along_the_path": {"before": {"eV_against_the_top_on_the_structures_mesh": -0.6, "parting_Al1–C30_Å": 2.22, "bonded": "Al to 2 Al and 2 Co; C to 1 Co (×3); C to 1 Al and 1 Co (×2); C to 1 Al"}, "top": {"eV_against_the_top_on_the_structures_mesh": 0.0, "parting_Al1–C30_Å": 3.11, "bonded": "Al to 2 Al and 2 Co; C to 1 Co (×2); C to 1 Al and 1 Co (×2); C to 1 Al"}, "after": {"eV_against_the_top_on_the_structures_mesh": -0.39, "parting_Al1–C30_Å": 3.55, "bonded": "Al to 2 Al and 2 Co; C to 1 Co (×3); C to 1 Al; C to 1 Al and 1 Co (×2)"}}, "at_the_top": {"bonds_to_the_slab_Å": {"Al1–Co(s)": [2.31, 2.77], "Al1–Al(s)": [2.85, 2.93], "C23–Co(s)": [2.03], "C24–Co(s)": [2.23], "C24–Al(s)": [2.31], "C26–Co(s)": [2.11], "C26–Al(s)": [2.44], "C28–Co(s)": [2.06], "C30–Al(s)": [2.28]}, "own_bonds_Å": {"Al1–C2": 1.99, "C2–C5": 1.53, "Al1–C9": 2.04, "C9–H11": 1.14, "C9–C12": 1.54, "C16–C20": 1.54, "C20–C23": 1.51, "C23–C24": 1.44, "C24–C26": 1.5, "C26–C28": 1.45, "C23–C30": 1.45, "C28–C30": 1.48}, "bader_charge_e": -0.43, "bader_charges_e": {"Al1": 2.0, "C2": -0.64, "C5": 0.04, "C9": -0.68, "C12": 0.01, "C16": 0.03, "C20": 0.07, "C23": -0.09, "C24": -0.34, "C26": -0.25, "C28": -0.15, "C30": -0.37}, "work_function_eV": {"clean": 5.01, "with_it": 4.26}, "d_band_centre_of_the_bonded_atoms_when_clean_eV": -0.72, "moment_of_the_cell_μB": 1.31, "largest_move_of_a_slab_atom_Å": 0.29, "wavenumbers_cm-1": "69i 45 46 66 70 79 84 99 111 122 133 154 165 174 182 207 217 254 261 273 289 299 351 394 460 507 547 553 574 582 628 688 741 771 806 812 875 885 885 896 926 928 940 949 951 967 998 1017 1028 1035 1138 1149 1172 1186 1195 1208 1229 1248 1276 1296 1320 1334 1355 1357 1361 1382 1386 1420 1426 1434 1442 1443 1444 1450 2444 2886 2898 2900 2907 2920 2922 2942 2949 2958 2961 2965 2980 3005 3015 3041 3045 3049 3069", "structure_Å": "Al1 0.00 0.00 1.93; C2 0.91 0.51 3.62; H3 0.91 -0.38 4.28; H4 0.22 1.23 4.11; C5 2.31 1.12 3.55; H6 2.68 1.45 4.53; H7 2.34 2.00 2.88; H8 3.05 0.42 3.14; C9 -1.73 -0.97 2.42; H10 -1.42 -1.79 3.09; H11 -2.35 -1.57 1.66; C12 -2.70 -0.04 3.17; H13 -2.99 0.84 2.56; H14 -3.63 -0.55 3.45; H15 -2.23 0.35 4.09; C16 0.11 -4.77 4.48; H17 -0.69 -5.19 5.11; H18 0.25 -3.72 4.76; H19 1.04 -5.31 4.72; C20 -0.24 -4.91 2.99; H21 -0.41 -5.97 2.73; H22 -1.20 -4.40 2.79; C23 0.84 -4.34 2.12; C24 2.11 -4.96 1.88; H25 2.32 -5.98 2.24; C26 3.19 -3.92 1.83; H27 4.16 -4.12 2.31; C28 2.54 -2.64 1.92; H29 2.98 -1.79 2.46; C30 1.09 -2.91 2.00; H31 0.40 -2.25 2.54; Al(s) 0.81 -1.98 -0.07; Al(s) -1.51 1.28 -0.12; Co(s) -1.54 -1.21 -0.03; Co(s) 0.80 0.42 -0.20; Co(s) 0.84 -4.52 0.10; Al(s) 3.20 -5.39 -0.12; Co(s) 3.17 -2.91 -0.02"}}, "notes": ["Whatever has over nine atoms other than H is in a wider cell than the rest. Each energy is taken against its own cell's clean slab.", "No barrier was sought between the gas and its adsorbed state."], "doubts": ["Some of these results are doubtful; see the notes after them."], "notes_on_the_results": {"doubts": ["Al(C2H5)2(EtCp)* has a ring that lies on the slab, and holds its Al by only one carbon, so it's well on the way to splitting.", "The top has a moment, but r²SCAN+rVV10 would make the whole slab a magnet. So that method ran without spin, and its energy includes rev-vdW-DF2's change with spin, of -0.02 eV.", "The top has a moment in RPBE that differs from rev-vdW-DF2's by over 2 μB, so that energy may include the slab's own magnetism."]}, "run_times": ["a search for a fragment's poses with the learned potential PET-MAD (143 atoms): 1,506 s on 16 vCPUs (AMD EPYC).", "a search for a step's saddles with the learned potential PET-MAD (143 atoms): 1,566 s on 16 vCPUs (AMD EPYC).", "rev-vdW-DF2 search for a saddle and its ends in our DFT code, with the learned potential PET-MAD choosing the steps, 2 runs (143 atoms): 806 to 2,464 s each on 16 vCPUs (AMD EPYC, Intel Xeon).", "rev-vdW-DF2 relaxation of a slab in our DFT code (112 atoms): 90 s on 16 vCPUs (AMD EPYC).", "rev-vdW-DF2 single point on a slab in our DFT code, with a search for lower electronic states, 4 runs (112 to 143 atoms): 39 to 1,784 s each on 16 vCPUs (AMD EPYC, Intel Xeon).", "r²SCAN+rVV10 single point on a slab in our DFT code, with a search for lower electronic states, 2 runs (112 to 143 atoms): 229 to 435 s each on 16 vCPUs (AMD EPYC, Intel Xeon).", "optB88-vdW single point on a slab in our DFT code, with a search for lower electronic states, 2 runs (112 to 143 atoms): 59 to 3,684 s each on 16 vCPUs (AMD EPYC, Intel Xeon).", "RPBE single point on a slab in our DFT code, with a search for lower electronic states, 2 runs (112 to 143 atoms): 37 to 4,259 s each on 16 vCPUs (AMD EPYC, Intel Xeon).", "searches for saddles and their ends with a learned potential, and not DFT (143 atoms): 29 s on one shared H100.", "rev-vdW-DF2 force constants of an adsorbate by finite differences in our DFT code, 6 runs (143 atoms): 742 to 3,690 s each on 16 vCPUs (AMD EPYC, Intel Xeon)."]}